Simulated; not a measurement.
{"formula": "C20H20N2O6", "space_group": "P-1", "property": "effective masses", "method": {"name": "r²SCAN+rVV10 without spin–orbit coupling or phonons, as the bare bands' conductivity masses, averaged over each edge's carriers at 300 K", "program": "The DFT code and BoltzTraP2 26.3.1"}, "notes": ["A carrier's mass is the harmonic mean over directions.", "The distance to the next band is the least at one k-point, among the states within 0.1 eV of the edge.", "Values are capped at 50 mₑ. A heavier mass is only rough, and the interpolation's noise can make it far too light.", "Coordinates of k are in the reciprocal axes of the conventional cell.", "The remaining notes are on the crystal's structure and ground state.", "In a crystal of molecules, the gap in r²SCAN+rVV10 was typically 35 to 45% narrower than by G₀W₀ in our tests."], "values": {"electron_mass_mₑ": 3.7, "electron_masses_by_direction_mₑ": {"at 6° from the normal to the bc plane": 2.2, "at 5° from b": 2.8, "normal to the ab plane": "over 50"}, "electron_density_of_states_mass_mₑ": 3.8, "effective_density_of_conduction_states_at_300_K_per_cm3": 1.9e+20, "conduction_bottom_at": "zone-boundary point k = (0.5, −0.5, 0)", "distance_to_the_next_conduction_band_eV": 0.65, "hole_mass_mₑ": 5.5, "hole_masses_by_direction_mₑ": {"along a": 2.0, "at 3° from b": 23, "at 2° from the normal to the ab plane": "over 50"}, "hole_density_of_states_mass_mₑ": 5.6, "effective_density_of_valence_states_at_300_K_per_cm3": 3.3e+20, "valence_top_at": "zone-boundary point k = (0, 0.5, 0)", "distance_to_the_next_valence_band_eV": 0.82}, "structure": {"cell": {"a": 3.669, "b": 10.542, "c": 10.846, "alpha": 99.23, "beta": 92.89, "gamma": 92.78}, "sites": [["C", "2i", -0.0058, 0.259, 0.1348], ["C", "2i", 0.0019, 0.1275, 0.0642], ["C", "2i", 0.0362, 0.501, 0.7221], ["C", "2i", 0.1012, 0.9766, 0.8779], ["C", "2i", 0.105, 0.1028, 0.9398], ["C", "2i", 0.1002, 0.3953, 0.3254], ["C", "2i", 0.1441, 0.6406, 0.9193], ["C", "2i", 0.1619, 0.5204, 0.847], ["C", "2i", 0.35, 0.1799, 0.7646], ["C", "2i", 0.4078, 0.8367, 0.5248], ["H", "2i", -0.038, 0.5914, 0.338], ["H", "2i", 0.1297, 0.1419, 0.6946], ["H", "2i", 0.1901, 0.9565, 0.7836], ["H", "2i", 0.2083, 0.4038, 0.4215], ["H", "2i", 0.2714, 0.4423, 0.8886], ["H", "2i", 0.2429, 0.659, 0.0162], ["H", "2i", 0.2801, 0.9109, 0.4788], ["H", "2i", 0.2766, 0.1839, 0.3241], ["H", "2i", 0.4614, 0.2713, 0.7443], ["H", "2i", 0.4369, 0.8891, 0.239], ["O", "2i", 0.2156, 0.2056, 0.8865], ["O", "2i", 0.363, 0.7226, 0.4827], ["O", "2i", 0.3937, 0.1121, 0.3742], ["N", "2i", 0.1123, 0.2787, 0.2565]], "relaxed_in": "r²SCAN+rVV10", "starting_structure": "a measured one from the Crystallography Open Database"}, "ground_state": {"method": "r²SCAN+rVV10", "program": "dft", "energy_above_hull_meV_per_atom": 215, "magnetic_order": "none"}, "notes_on_the_results": {"notes": ["Electrons, whose edge lies at the zone-boundary point k = (0.5, −0.5, 0): 2.21 mₑ at 6° from the normal to the bc plane, 2.84 at 5° from b and 120 normal to the ab plane, with a harmonic mean of 3.69. Their density-of-states mass, with all bands and valleys, is 3.83 mₑ. At the edge's own wavevector, the next band lies 0.69 eV higher. Among the states within 0.1 eV of the edge, that vertical distance falls to about 0.65 eV.", "Holes, whose edge lies at the zone-boundary point k = (0, 0.5, 0): 1.98 mₑ along a, 23.2 at 3° from b and 520 at 2° from the normal to the ab plane, with a harmonic mean of 5.46. Their density-of-states mass, with all bands and valleys, is 5.58 mₑ. At the edge's own wavevector, the next band lies 0.85 eV lower. Among the states within 0.1 eV of the edge, that vertical distance falls to about 0.82 eV.", "The remaining notes are on the crystal's structure and ground state.", "Its volume ends 6% smaller than in the measured structure from which it began. The calculation leaves out thermal and zero-point expansion."], "on_the_method": {"known_error": "We have no test on crystals of molecules or on bands as narrow as its electrons' and holes', whose masses depend strongly on the functional, and whose real carriers often hop as small polarons."}}, "run_times": {"this_property": ["r²SCAN+rVV10 single point with band energies, 4 runs (48 atoms, 24 k-points): from 11 s (bands at 73 k-points) to 43 s (bands at 320 k-points) on 16 vCPUs, summing to 2.0 min.", "BoltzTraP2, band interpolation and Boltzmann transport (48 atoms, 2 bands, 319 irreducible k-points): 2 s on 4 vCPUs (AMD EPYC).", "Together these used 32 vCPU-minutes."]}}